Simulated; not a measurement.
{"formula": "LiSO3F", "space_group": "C2/m", "property": "dielectric response", "method": {"name": "r²SCAN perturbation theory for the field, and r²SCAN+rVV10 finite displacements for the vibrations, at 0 K", "program": "dft", "known_error": "In our tests against measurements, in r²SCAN, electronic permittivities of main-group and closed-shell compounds were typically 4% too high (65 crystals), and static ones under 20 were 4% off (85, mostly measured at room temperature)."}, "notes": ["The indices and the reflectance, at normal incidence, hold well below the gap and above the vibrations, and the polarisability is by Clausius and Mossotti's relation. A single permittivity is a mean over directions, and the single index and the reflectance follow from the mean electronic permittivity. The principal indices are listed lowest first, and the birefringence is their spread.", "Tensors have x along a and y in the plane of a and b, and a Born tensor is that of the atom at its site's listed position, with a row for each direction of the field. An element's sites are numbered in the structure's order.", "The listed frequencies are harmonic, at Γ and transverse, with each degenerate set given once. Stability away from Γ wasn't calculated.", "The remaining notes are on the crystal's structure and ground state.", "The gap in r²SCAN+rVV10 is typically 20 to 30% too narrow, by our tests."], "caution": "Some of these results are doubtful; see the notes after them.", "structure": {"cell": {"a": 8.436, "b": 7.458, "c": 4.649, "beta": 92.42}, "sites": [["Li", "4g", 0, 0.1929, 0], ["S", "4i", 0.2915, 0, 0.2948], ["O", "4i", 0.1248, 0, 0.1994], ["O", "8j", 0.1267, 0.3361, 0.7642], ["F", "4i", 0.2839, 0, 0.6321]], "relaxed_in": "r²SCAN+rVV10", "starting_structure": "a measured one from the Crystallography Open Database"}, "values": {"static_permittivity": 4.0, "electronic_permittivity": 2.12, "ionic_permittivity": 1.88, "refractive_index": 1.46, "principal_refractive_indices": [1.431, 1.465, 1.47], "birefringence": 0.039, "reflectance_below_the_gap": 0.034, "electronic_polarisability_Å3_per_formula_unit": 4.74, "static_permittivity_tensor": [[4.27, 0, 0.59], [0, 3.92, 0], [0.59, 0, 3.82]], "electronic_permittivity_tensor": [[2.16, 0, 0.02], [0, 2.15, 0], [0.02, 0, 2.05]], "born_charges_e": [{"site": "Li", "mean": 1.16, "tensor": [[1.23, 0, 0], [0, 1.22, 0], [-0.02, 0, 1.03]]}, {"site": "S", "mean": 3.27, "tensor": [[3.4, 0, 0.11], [0, 3.29, 0], [0.11, 0, 3.11]]}, {"site": "O1", "mean": -1.27, "tensor": [[-1.91, 0, -0.39], [0, -1.0, 0], [-0.44, 0, -0.9]]}, {"site": "O2", "mean": -1.16, "tensor": [[-1.13, -0.46, 0.12], [-0.4, -1.52, 0.2], [0.13, 0.23, -0.83]]}, {"site": "F", "mean": -0.84, "tensor": [[-0.46, 0, 0.04], [0, -0.46, 0], [0.09, 0, -1.59]]}], "infrared_active_frequencies_cm-1": [114, 115, 156, 310, 367, 392, 441, 467, 548, 584, 602, 778, 1097, 1256, 1338], "permittivity_that_each_adds": [0.06, 0.11, 0.04, 0.62, 0.17, 0.1, 0.22, 0.17, 0.05, 0.0, 0.03, 0.11, 0.04, 0.09, 0.08], "other_optical_frequencies_cm-1": [22, 99, 108, 121, 127, 138, 298, 378, 388, 445, 456, 554, 603, 638, 761, 1104, 1273, 1334], "highest_polar_longitudinal_frequency_cm-1": 1413}, "ground_state": {"method": "r²SCAN+rVV10", "program": "dft", "energy_above_hull_meV_per_atom": 0, "magnetic_order": "none"}, "notes_on_the_results": {"notes": ["Light that passes straight through the layers has indices of 1.465 and 1.468, which differ by 0.003.", "For a field straight across the layers the static permittivity is 3.82. Of the 1.88 that the ions add to the mean permittivity, 0.62 comes from the vibration at 310 cm⁻¹ (kinetic energy 84% Li), 0.22 from that at 441 cm⁻¹ (57% Li and 37% O) and 0.17 from that at 467 cm⁻¹ (46% O and 45% Li). The lowest vibration that adds 0.1 or more is at 115 cm⁻¹ (86% O and 10% F), and adds 0.11. The polar vibrations' mean frequency, weighted by what each adds and taken over inverse squares, is 297 cm⁻¹. That leaves out those under 115 cm⁻¹, which together add only 0.06.", "The lowest optical vibration's kinetic energy is 71% O and 24% F, and the highest one's 57% O and 43% S.", "The lowest vibration at Γ, at 22 cm⁻¹, is too near zero to tell whether the crystal would distort.", "The structure's symmetry forbids piezoelectricity.", "The remaining notes are on the crystal's structure and ground state.", "Its volume ends 10% smaller and its cell's c ends 7% shorter than in the measured structure from which it began. The calculation leaves out thermal and zero-point expansion."]}, "run_times": {"this_property": ["r²SCAN+rVV10 finite-difference Γ-point phonons with their ground state (12 atoms, 64 k-points): 41 s on 16 vCPUs (AMD EPYC).", "r²SCAN DFPT permittivity and Born charges with their ground state (12 atoms, 64 k-points, further k-points of its own for the field's response): 10 s on 16 vCPUs (AMD EPYC).", "Together these used 14 vCPU-minutes."]}}